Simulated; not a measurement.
{"formula": "Li2Sr2AsP", "space_group": "P-6m2", "property": "effective masses", "method": {"name": "r²SCAN without spin–orbit coupling or phonons, as the bare bands' conductivity masses, averaged over each edge's carriers at 300 K", "program": "The DFT code and BoltzTraP2 26.3.1", "known_error": "In our tests against HSE06 with spin–orbit coupling, r²SCAN's mean masses were 8% off for the electrons of 12 semiconductors and 13% off for the holes of nine, which were mostly too light."}, "notes": ["A carrier's mass is the harmonic mean over directions.", "The distance to the next band is the least at one k-point, among the states within 0.1 eV of the edge.", "Spin–orbit coupling splits a degenerate valence top, and can make the holes' density-of-states mass lighter.", "The remaining notes are on the crystal's structure and ground state.", "The gap in r²SCAN is typically 20 to 30% too narrow, by our tests."], "values": {"electron_mass_mₑ": 0.47, "electron_masses_by_direction_mₑ": {"in the ab plane": 0.37, "along c": 1.1}, "electron_density_of_states_mass_mₑ": 1.4, "effective_density_of_conduction_states_at_300_K_per_cm3": 4e+19, "conduction_bottom_at": "M", "distance_to_the_next_conduction_band_eV": 0.31, "hole_mass_mₑ": 0.53, "hole_masses_by_direction_mₑ": {"in the ab plane": 0.49, "along c": 0.65}, "hole_density_of_states_mass_mₑ": 0.86, "effective_density_of_valence_states_at_300_K_per_cm3": 2e+19, "valence_top_at": "Γ", "distance_to_the_next_valence_band_eV": 0.0}, "structure": {"cell": {"a": 4.43, "c": 8.113}, "sites": [["Li", "1a", 0, 0, 0], ["Li", "1d", "1/3", "2/3", 0.5], ["Sr", "2i", "2/3", "1/3", 0.2465], ["As", "1b", 0, 0, 0.5], ["P", "1c", "1/3", "2/3", 0]], "relaxed_in": "r²SCAN", "starting_structure": "a calculated one from the Open Quantum Materials Database"}, "ground_state": {"method": "r²SCAN", "program": "dft", "energy_above_hull_meV_per_atom": 3, "magnetic_order": "none"}, "notes_on_the_results": {"notes": ["Two bands meet at the valence top, to within 5 meV."]}, "run_times": {"this_property": ["r²SCAN single point with band energies, 4 runs (6 atoms, 75 k-points): from 7 s (bands at 42 k-points) to 15 s (bands at 247 k-points) on 4 vCPUs, summing to 45 s.", "r²SCAN single point with band energies, 2 runs (6 atoms, 75 k-points, bands at 320 k-points): 6 to 8 s each on 16 vCPUs (AMD EPYC).", "BoltzTraP2, band interpolation and Boltzmann transport (6 atoms, 5 bands, 582 irreducible k-points): 27 s on 4 vCPUs (Intel Xeon).", "Together these used 8.5 vCPU-minutes."]}}